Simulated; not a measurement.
{"material": "amorphous SiO₂/largely crystalline HfO₂ with an oxide layer of Pm, at 3.6×10¹⁴ cations/cm²", "family": "thinner and thicker dipole layers between amorphous silica and largely crystalline hafnia", "design": {"dopant": "Pm", "codopant": null, "share": 50, "cations": 4}, "added_cations_1e14_per_cm2": {"Pm": 3.63}, "method": "Learned potentials made this structure. NEP89 quenched the two films, and PET-MAD relaxed them, and then, with every mass set to 25 u, melted the middle of the stack at 5000 K, held it at 3200 K for 4.5 ps, cooled it to 1400 K in 9 ps and then to 100 K, and relaxed it. r²SCAN in our DFT code at 500 eV (PAW, Γ point, dipole correction) then relaxed it for up to 12 steps, towards 0.12 eV/Å. Atoms tagged 0 stayed where the potentials put them, and those tagged 2 moved as one body. The undoped stacks' and crystalline oxides' values were calculated beforehand in our DFT code, with the same PAW files. A threshold shift is the vacuum step of a blank, which is the same stack with a layer of HfO₂, less this stack's. The learned potential is poor for open 4f shells, so it melted La in place of Pm, and only the DFT relaxation tells the two apart. There Pm is trivalent, with its 4f electrons held in the core, so their levels are left out of the gap. The blank's layer has as many cations as this one. What HSE06 adds to the blank is taken from a blank with eight. No cell was tested for whether bonds still join the silica to the hafnia.", "check_against_measurements": "At this dose the method failed its check. With La, Al and Y, mean shifts from the blank were 0.165 V off, where predicting no shift gives 0.166, though the three came out in the measured order. From the stack with no layer, which wasn't the check's zero, they were 0.05 V off. The measured values were interpolated or scaled from other doses, and the other elements and quantities are unchecked at this one. No measured shift was compared for Pm.", "limits": "There is no silicon channel, gate metal or fixed charge, and the layer was put at the interface by hand. The potentials have no explicit long-range electrostatics. PET-MAD's energies favour large dipoles more than r²SCAN's do, so it probably exaggerates differences between layers. The slab's free faces can set its gap. The melt's height is fixed by an assumed volume for each oxide, which the added thickness mostly repeats.", "note": "This is one small glass. Its step scatters from glass to glass by 0.6 to 1.2 V, depending on the layer, so only the mean of many is a prediction. A state's shares are as our DFT code divides it among the atoms, and another division would give other shares.", "caution": "Some of these results are doubtful; see the notes after them.", "zero_of_the_shifts": "The blank only adds HfO₂ to HfO₂, which should shift nothing, yet its vacuum step lies 0.21 ± 0.05 V from that of the stack with no layer, for an unknown cause. So the zero of these shifts is unsure by about that much, and those from the blank were mostly more negative than the measured ones.", "threshold_shift_of_all_cells_V": {"mean": -0.421, "standard_error": 0.082, "cells": 128, "mean_from_the_stack_with_no_layer": -0.207}, "r2SCAN": {"vacuum_step_hafnia_less_silica_eV": 0.01, "slab_gap_eV": 3.926, "highest_filled_state_shares": {"O": 0.96, "Si": 0.0, "Hf": 0.04, "Pm": 0.0}, "lowest_empty_state_shares": {"O": 0.62, "Si": 0.34, "Hf": 0.03, "Pm": 0.01}, "threshold_shift_V": -1.432, "largest_force_left_eV_per_angstrom": 0.208, "dopants": {"Pm": {"effective_coordination_number": 5.32, "oxygen_bond_angstrom": 2.352, "share_of_its_oxygens_on_Si": 0.5, "share_of_its_oxygens_on_Hf": 0.8}}, "Si_O_Si_bridges": 42, "oxygens_on_one_Si": 12, "O_O_bonds": 0}, "HSE06_on_that_structure": {"vacuum_step_hafnia_less_silica_eV": -0.043, "slab_gap_eV": 4.877}, "structure_from_the_learned_potentials": {"cell_angstrom": [10.5, 10.5, 28.0], "elements": "O Si Si Si O O O Si O O O O O O O Si O O Si Si O O Si O O Si O O Si O Si O Si O Si O O O Si O O O O O Si Si O O O Si O O O O Si O O Si O O O O O Si O Si O Si Si Si O O O O Hf O O O Hf Hf O Hf O Hf Hf O O Hf O O O O Hf O O O O Hf Hf O O O Hf O O Hf O O O O Hf O Hf Hf O O Hf Hf Hf O O O O O O O O O Hf O O Hf Hf Hf Hf O O O O Hf O O O O Pm O O O O Pm Pm O Pm O", "tags": "0001010110010101001110110111000101111000000100001001010101111010110001011212121111122222121211121222222211212221121212112122121111212212112221111111111111", "positions_angstrom": [[7.743, 0.365, 5.613], [9.655, 6.299, 8.232], [7.18, 1.645, 6.488], [9.199, 5.995, 11.231], [1.966, 5.513, 5.815], [2.425, 3.295, 9.73], [10.245, 7.582, 7.447], [2.497, 9.488, 10.355], [2.496, 0.584, 10.761], [6.762, 8.245, 5.419], [7.498, 1.3, 8.066], [0.445, 2.085, 11.106], [8.402, 5.485, 7.581], [8.212, 6.696, 12.333], [0.429, 5.288, 8.153], [7.33, 0.377, 11.696], [3.124, 0.401, 6.84], [3.268, 7.054, 7.577], [1.416, 7.225, 12.042], [5.57, 5.323, 12.781], [8.824, 4.419, 11.129], [9.973, 4.476, 5.862], [7.759, 3.487, 11.94], [5.3, 6.799, 12.149], [5.882, 6.712, 7.406], [2.275, 8.485, 14.632], [8.272, 3.396, 13.487], [7.196, 10.177, 10.217], [1.796, 0.036, 7.709], [5.55, 1.588, 6.289], [4.544, 6.226, 8.164], [1.322, 8.701, 11.258], [3.195, 3.532, 8.256], [9.199, 6.661, 9.752], [3.992, 3.574, 14.348], [2.764, 2.587, 14.12], [1.553, 8.33, 16.102], [1.057, 1.199, 8.604], [6.973, 10.341, 8.615], [4.412, 6.795, 5.279], [4.245, 4.676, 7.782], [9.366, 8.758, 5.427], [4.045, 2.17, 8.365], [6.598, 5.492, 14.058], [7.913, 9.271, 6.008], [8.308, 4.665, 6.184], [7.144, 5.593, 5.38], [2.264, 9.379, 8.755], [10.48, 1.761, 14.637], [2.872, 6.86, 6.0], [5.365, 10.351, 8.257], [4.708, 6.46, 9.725], [7.734, 9.245, 7.656], [3.9, 8.78, 10.841], [6.051, 6.814, 5.794], [7.572, 1.971, 11.392], [7.751, 3.126, 6.158], [7.779, 6.654, 13.922], [0.201, 6.212, 11.799], [6.971, 7.956, 14.426], [3.852, 8.287, 14.773], [1.903, 3.441, 7.244], [2.754, 6.541, 11.467], [0.908, 4.65, 6.721], [1.488, 7.406, 13.656], [4.18, 7.177, 11.053], [0.64, 10.018, 6.738], [0.274, 8.526, 6.247], [4.538, 0.976, 7.407], [1.582, 1.898, 10.022], [1.712, 7.989, 5.609], [8.509, 10.251, 12.634], [9.398, 9.404, 15.099], [2.201, 5.838, 20.899], [7.101, 2.836, 15.093], [10.174, 2.343, 20.693], [7.102, 9.34, 16.797], [2.202, 9.339, 20.902], [8.125, 2.863, 18.211], [4.88, 4.224, 17.656], [6.148, 0.088, 12.794], [1.703, 5.84, 18.332], [1.985, 9.914, 13.921], [3.668, 9.337, 22.3], [6.332, 0.594, 21.198], [7.447, 2.345, 20.9], [4.92, 5.843, 20.716], [6.332, 7.592, 21.198], [4.157, 4.214, 15.81], [4.963, 0.591, 22.672], [5.345, 2.657, 14.094], [7.778, 4.094, 22.716], [10.043, 0.668, 16.34], [6.242, 2.523, 17.012], [1.509, 4.005, 19.016], [7.445, 9.344, 20.903], [5.455, 0.172, 15.518], [3.668, 2.337, 22.3], [8.924, 2.342, 22.28], [10.217, 7.593, 22.647], [7.776, 0.595, 22.715], [10.173, 5.842, 20.693], [3.667, 5.837, 22.298], [4.919, 9.343, 20.717], [8.789, 7.299, 17.738], [5.177, 0.702, 17.501], [2.52, 7.587, 22.716], [8.049, 1.168, 15.31], [2.52, 4.088, 22.716], [4.963, 7.589, 22.673], [1.088, 0.588, 21.181], [8.778, 0.921, 18.001], [1.829, 9.446, 17.977], [1.088, 4.087, 21.178], [1.578, 0.569, 16.697], [2.519, 0.587, 22.721], [7.608, 5.927, 18.657], [8.924, 5.841, 22.28], [1.759, 2.165, 18.191], [1.389, 7.686, 18.96], [10.218, 4.089, 22.649], [8.365, 3.75, 16.317], [10.215, 0.592, 22.648], [4.963, 4.091, 22.674], [6.705, 7.757, 19.068], [4.92, 2.344, 20.717], [6.457, 0.348, 18.963], [0.62, 5.885, 16.667], [8.061, 9.396, 18.514], [3.599, 5.794, 17.893], [2.202, 2.336, 20.902], [10.015, 7.671, 16.236], [1.087, 7.588, 21.178], [8.924, 9.342, 22.28], [7.394, 9.911, 14.6], [7.447, 5.843, 20.901], [10.143, 9.367, 17.556], [6.47, 4.048, 19.043], [7.778, 7.592, 22.715], [6.332, 4.093, 21.199], [10.173, 9.342, 20.693], [0.105, 2.626, 17.131], [1.358, 0.514, 19.142], [8.99, 4.495, 18.75], [10.404, 3.999, 15.221], [6.319, 4.269, 11.8], [4.134, 4.786, 13.265], [9.081, 6.394, 14.845], [3.854, 9.609, 17.704], [4.035, 0.542, 13.753], [5.228, 7.772, 16.623], [6.238, 5.706, 17.149], [0.219, 0.577, 12.792], [3.782, 2.255, 17.845]]}, "structure_after_r2SCAN": {"cell_angstrom": [10.5, 10.5, 28.0], "elements": "O Si Si Si O O O Si O O O O O O O Si O O Si Si O O Si O O Si O O Si O Si O Si O Si O O O Si O O O O O Si Si O O O Si O O O O Si O O Si O O O O O Si O Si O Si Si Si O O O O Hf O O O Hf Hf O Hf O Hf Hf O O Hf O O O O Hf O O O O Hf Hf O O O Hf O O Hf O O O O Hf O Hf Hf O O Hf Hf Hf O O O O O O O O O Hf O O Hf Hf Hf Hf O O O O Hf O O O O Pm O O O O Pm Pm O Pm O", "tags": "0001010110010101001110110111000101111000000100001001010101111010110001011212121111122222121211121222222211212221121212112122121111212212112221111111111111", "positions_angstrom": [[7.743, 0.365, 5.613], [9.655, 6.299, 8.232], [7.18, 1.645, 6.488], [9.194, 6.102, 11.196], [1.966, 5.513, 5.815], [2.437, 3.333, 9.713], [10.245, 7.582, 7.447], [2.452, 9.558, 10.357], [2.461, 0.654, 10.731], [6.762, 8.245, 5.419], [7.498, 1.3, 8.066], [0.412, 2.203, 11.031], [8.402, 5.485, 7.581], [8.151, 6.762, 12.256], [0.429, 5.288, 8.153], [7.579, 0.537, 11.555], [3.124, 0.401, 6.84], [3.268, 7.054, 7.577], [1.402, 7.334, 12.003], [5.527, 5.355, 12.577], [8.912, 4.52, 11.012], [9.973, 4.476, 5.862], [7.789, 3.622, 11.771], [5.212, 6.884, 12.11], [5.882, 6.712, 7.406], [2.36, 8.645, 14.509], [8.208, 3.561, 13.34], [7.283, 10.199, 10.181], [1.796, 0.036, 7.709], [5.55, 1.588, 6.289], [4.544, 6.226, 8.164], [1.267, 8.795, 11.223], [3.195, 3.532, 8.256], [9.215, 6.762, 9.716], [3.914, 3.446, 13.895], [2.857, 2.305, 13.521], [1.615, 8.569, 15.973], [1.057, 1.199, 8.604], [6.973, 10.341, 8.615], [4.412, 6.795, 5.279], [4.245, 4.676, 7.782], [9.366, 8.758, 5.427], [4.045, 2.17, 8.365], [6.477, 5.552, 13.908], [7.913, 9.271, 6.008], [8.308, 4.665, 6.184], [7.144, 5.593, 5.38], [2.264, 9.379, 8.755], [10.417, 2.165, 14.47], [2.872, 6.86, 6.0], [5.365, 10.351, 8.257], [4.714, 6.547, 9.699], [7.734, 9.245, 7.656], [3.872, 8.885, 10.858], [6.051, 6.814, 5.794], [7.61, 2.12, 11.182], [7.751, 3.126, 6.158], [7.637, 6.728, 13.831], [0.157, 6.343, 11.842], [6.903, 8.111, 14.213], [3.948, 8.514, 14.655], [1.903, 3.441, 7.244], [2.674, 6.634, 11.3], [0.908, 4.65, 6.721], [1.62, 7.483, 13.601], [4.124, 7.267, 11.0], [0.64, 10.018, 6.738], [0.274, 8.526, 6.247], [4.538, 0.976, 7.407], [1.563, 1.956, 9.993], [1.712, 7.989, 5.609], [8.888, 10.538, 12.369], [9.736, 9.394, 14.642], [1.879, 6.269, 20.509], [7.087, 2.75, 14.861], [9.852, 2.774, 20.303], [7.423, 9.463, 16.387], [1.88, 9.77, 20.512], [7.684, 3.008, 18.126], [4.81, 4.664, 17.042], [6.47, 0.162, 12.7], [1.751, 6.275, 18.022], [2.164, 10.019, 13.685], [3.346, 9.768, 21.91], [6.01, 1.026, 20.808], [7.126, 2.777, 20.51], [4.598, 6.275, 20.326], [6.01, 8.024, 20.808], [3.874, 4.194, 15.319], [4.641, 1.022, 22.282], [5.347, 2.625, 13.812], [7.456, 4.526, 22.326], [10.104, 1.182, 16.212], [6.046, 2.844, 16.674], [1.325, 4.51, 18.723], [7.123, 9.775, 20.513], [5.268, 0.385, 15.56], [3.346, 2.768, 21.91], [8.603, 2.774, 21.89], [9.895, 8.024, 22.257], [7.454, 1.027, 22.325], [9.851, 6.273, 20.303], [3.345, 6.269, 21.908], [4.598, 9.774, 20.327], [8.868, 7.601, 17.701], [4.832, 1.156, 17.318], [2.198, 8.018, 22.326], [8.109, 1.14, 15.106], [2.198, 4.519, 22.326], [4.641, 8.02, 22.283], [0.766, 1.019, 20.791], [8.71, 1.262, 17.815], [1.773, 9.837, 17.754], [0.766, 4.519, 20.788], [1.616, 0.877, 16.423], [2.197, 1.018, 22.331], [7.486, 6.256, 18.334], [8.603, 6.273, 21.89], [1.71, 2.659, 18.086], [1.176, 8.055, 18.625], [9.896, 4.52, 22.259], [8.278, 3.691, 16.131], [9.893, 1.024, 22.258], [4.641, 4.522, 22.284], [6.549, 8.165, 18.651], [4.599, 2.776, 20.327], [6.299, 0.93, 18.603], [0.573, 6.146, 16.42], [8.139, 9.701, 18.202], [3.578, 6.205, 17.381], [1.88, 2.768, 20.512], [10.033, 7.924, 16.087], [0.765, 8.02, 20.788], [8.602, 9.773, 21.89], [7.875, 9.884, 14.241], [7.125, 6.274, 20.511], [10.08, 9.736, 17.209], [6.081, 4.474, 18.681], [7.456, 8.023, 22.325], [6.01, 4.524, 20.809], [9.851, 9.774, 20.303], [0.217, 3.024, 16.879], [1.065, 0.943, 18.784], [8.629, 4.659, 18.501], [10.124, 4.375, 15.119], [6.383, 4.434, 11.553], [4.099, 4.663, 12.817], [8.922, 6.52, 14.808], [3.764, 9.921, 17.62], [4.297, 0.414, 13.573], [5.363, 8.332, 16.453], [6.24, 6.12, 16.709], [0.575, 0.912, 12.828], [3.627, 2.798, 17.623]]}, "notes_on_the_results": {"known_limit": "Where our DFT code holds a lanthanide's 4f shell in the core, it uses pslibrary's PAW files with an added f projector. That projector was set by agreement with VASP, so a repeat in VASP isn't wholly independent. "}, "run_times": ["melt and quench of 2 cells with the learned potential PET-MAD, 64 runs (154 atoms): 2,827 to 5,290 s each on 4 vCPUs (AMD EPYC).", "r²SCAN relaxation in our DFT code, 128 runs (154 atoms): 116 to 854 s each on 16 vCPUs (AMD EPYC, Intel Xeon).", "HSE06 single point in our DFT code, 4 runs (154 atoms): 492 to 603 s each on 16 vCPUs (AMD EPYC)."]}